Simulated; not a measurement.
{"formula": "RbCeSn2Br8", "space_group": "P-1", "property": "electric field gradients and quadrupole couplings", "method": {"name": "r²SCAN+U (U = 1 eV on Ce)", "program": "dft", "known_error": "In our tests on 74 crystals, none a known magnet or with a U, 83 quadrupole couplings lay typically 10% from the measured ones, but small ones can be far off, and in four salts with nearly degenerate d orbitals Fe's Mössbauer splittings were mostly 1.6 to 3 times too large."}, "notes": ["The gradients are for atoms at rest. Vzz is the tensor's principal value of largest size. A coupling is the size of eQVzz/h, for the isotope's tabulated quadrupole moment Q (Stone, IAEA, INDC(NDS)-0833, 2021). A site's number counts its element's sites in the structure's order.", "Spin–orbit coupling is left out, which can move the gradients at and beside Ce and Sn. In our tests it moved some heavy elements' by next to nothing, and Bi's in Bi₂Se₃ by over half.", "The gradients are those of the magnetic state, whose order, uneven filling of the orbitals or slight distortion can give a site a gradient or an asymmetry that the structure's symmetry forbids. Where it makes a site's atoms differ, the largest is given. An NQR line leaves out the hyperfine field of that order, which would split it.", "The remaining notes are on the crystal's structure and ground state.", "In our tests on UO₂, CeO₂ and CeF₃, the gap in r²SCAN+U was about 1 to 3 eV too narrow (against the measured gaps in Chen and Kaltsoyannis, J. Phys. Chem. C 126, 11426, 2022; Lukens et al., Chemical Science, 2023; and Itoh et al., Journal of Luminescence, 2009).", "r²SCAN+U can choose the wrong magnetic order, or give one to a crystal that really has none."], "caution": "Some of these results are doubtful; see the notes after them.", "values": {"sites": {"Rb": {"Vzz_1e21_V_per_m2": -3.02, "asymmetry": 0.2, "isotope": "87Rb", "quadrupole_coupling_size_MHz": 9.76, "highest_NQR_line_MHz": 4.91}, "Ce": {"Vzz_1e21_V_per_m2": null}, "Sn": {"Vzz_1e21_V_per_m2": -12.7, "asymmetry": 0.24}, "Br1": {"Vzz_1e21_V_per_m2": 14.5, "asymmetry": 0.39, "Vzz_axis": "at 25° to its shortest bond (to Ce)", "isotope": "79Br", "quadrupole_coupling_size_MHz": 108, "highest_NQR_line_MHz": 55.5}, "Br2": {"Vzz_1e21_V_per_m2": 21.2, "asymmetry": 0.57, "Vzz_axis": "towards a neighbouring Sn", "isotope": "79Br", "quadrupole_coupling_size_MHz": 158, "highest_NQR_line_MHz": 83.5}, "Br3": {"Vzz_1e21_V_per_m2": 16.2, "asymmetry": 0.52, "Vzz_axis": "at 35° to its shortest bond (to Ce)", "isotope": "79Br", "quadrupole_coupling_size_MHz": 121, "highest_NQR_line_MHz": 63.2}, "Br4": {"Vzz_1e21_V_per_m2": 24.9, "asymmetry": 0.18, "Vzz_axis": "towards a neighbouring Sn", "isotope": "79Br", "quadrupole_coupling_size_MHz": 186, "highest_NQR_line_MHz": 93.5}}}, "structure": {"cell": {"a": 6.696, "b": 7.282, "c": 9.646, "alpha": 85.1, "beta": 87.58, "gamma": 88.65}, "sites": [["Rb", "1a", 0, 0, 0], ["Ce", "1b", 0, 0, 0.5], ["Sn", "2i", 0.4995, 0.4883, 0.2479], ["Br", "2i", 0.2381, 0.8319, 0.2854], ["Br", "2i", 0.2471, 0.3359, 0.4672], ["Br", "2i", 0.2685, 0.8616, 0.7199], ["Br", "2i", 0.2588, 0.3836, 0.0566]], "relaxed_in": "r²SCAN+U (U = 1 eV on Ce)", "starting_structure": "a calculated one from the Alexandria database"}, "ground_state": {"method": "r²SCAN+U", "program": "dft", "energy_above_hull_meV_per_atom": 54, "magnetic_order": "ferromagnetic", "kind_of_order_is_decided_in_this_method": false}, "notes_on_the_results": {"notes": ["In 10²¹ V/m², Vzz comes out as +4.11 (asymmetry 0.81) at Ce. That isn't given as a value, since the f shell may be partly filled, and this calculation can't be relied on for which of its orbitals are filled.", "By Löwdin's projections, Br2's p orbital along the axis of Vzz holds 1.65 electrons, and the two across it 1.87 each on average; Br3's p orbital along the axis of Vzz holds 1.70 electrons, and the two across it 1.88 each on average; Br4's p orbital along the axis of Vzz holds 1.64 electrons, and the two across it 1.90 each on average. These counts move charge from anions to cations, so they compare only between sites with like neighbours, and to about 0.03 electron. In our tests such counts followed large changes of a gradient, but not always those of about 10%.", "Where the asymmetry is near 1, Vzz's sign and axis say little.", "The remaining notes are on the crystal's structure and ground state.", "The magnetic order is undecided, since the lowest states are too close to rank with confidence.", "The electrons with a U may settle in several states, and this is the lowest that a search found in this cell."]}, "run_times": {"this_property": ["r²SCAN+U single point with electric field gradients (12 atoms, 96 k-points, spin-polarised): 53 s on 16 vCPUs (Intel Xeon).", "r²SCAN+U single point (12 atoms, 96 k-points, spin-polarised): 1.8 min on 16 vCPUs (Intel Xeon).", "Together these used 42 vCPU-minutes."]}}